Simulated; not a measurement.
{"formula": "MgAl2O4", "space_group": "Fd-3m", "property": "a dopant's or impurity's charge states, levels and formation energy", "of": {"defect": "H on O's site"}, "series": ["Guests on O's site in MgAl2O4 (Fd-3m)", "H on O's site in different crystals"], "results": {"r²SCAN": {"method": {"name": "r²SCAN supercell at one k-point, searched from several starting structures in PBEsol, corrected for its size, and set against HSE06's band edges, with the energies of the states that are stable or nearly so from a larger supercell of 182 atoms", "program": "VASP 6.6.1 for the supercells and the alignment of the band edges, and our DFT code for the host's permittivities, gap in HSE06 and competing phases, with our own scripts for the search, the relaxations and the size correction", "known_error": "As it's run here, 16 levels of single donors were 0.12 eV from measured ones on average, or 39% of their mean depth. It gave no value for 4 more, which may be the harder ones. The tests of the method as it's run here weren't blind: the calculation, and our rules for which values count, were refined after results on those cases had been seen, though nothing was fitted to them. With earlier builds and no larger supercell, a blind test missed our pass mark on 20 donors, whose depths were 0.15 eV from measured ones on average (75% of the mean depth). Formation energies were checked only for 8 interstitial 3d metals in Si, and were 0.43 eV (16%) from measured ones on average, and mostly too low.", "formation_energies": "They are VASP's, all lowered by 0.16 eV, which is our DFT code's difference from it on single points at a charge of +1, each with its own elements. That is because VASP's PAW files here are lighter."}, "values": {"host_band_gap_in_HSE06_eV": 7.18, "stable_charges": [1, -1], "further_charges_may_be_stable": true, "transition_levels": [{"charges": "+1/-1", "above_valence_band_eV": 6.66, "below_conduction_band_eV": 0.53}], "formation_energy_with_fermi_level_at_valence_band_top_eV": {"+1": -3.5, "-1": 9.81}, "formation_energy_with_fermi_level_in_mid_gap_eV": 0.09, "growth_for_these_energies": {"favours_the_defect": "most", "chemical_potentials_from_elements_at_0_K_eV": {"H": -0.71, "O": -5.61}, "in_equilibrium_with": ["elemental Al", "H₂ gas at 1000 K and 1 bar", "solid MgO from the Materials Project"]}}, "bader_charges": {"method": "Bader's partition of r²SCAN's density in our DFT code, on VASP's structures and spins, in units of e. They are usually much smaller than formal charges.", "by_the_cell's_charge": {"+1": {"guest": -0.84, "atom_that_it_replaces": -1.73, "nearest_neighbours": [{"element": "Mg", "count": 1, "mean_charge": 1.74, "in_the_perfect_crystal": 1.75}, {"element": "Al", "count": 3, "mean_charge": 2.58, "in_the_perfect_crystal": 2.59}]}, "−1": {"guest": -0.9, "atom_that_it_replaces": -1.73, "nearest_neighbours": [{"element": "Mg", "count": 2, "mean_charge": 1.72, "in_the_perfect_crystal": 1.75}, {"element": "Al", "count": 1, "mean_charge": 2.56, "in_the_perfect_crystal": 2.59}, {"element": "O", "count": 1, "mean_charge": -1.74, "in_the_perfect_crystal": -1.73}]}}}, "second_code": {"method": "Our DFT code repeated the stable states in r²SCAN as single points on VASP's structures and spins, with its own PAW files and its own energies of the elements. It then searched each for a lower electronic state, with the spin free and the atoms held. The structures, the band edges, any change in a larger supercell and any hydrogen-like estimate are taken from the first calculation, so those aren't checked.", "formation_energy_from_the_elements_in_mid_gap": {"VASP_eV": 5.15, "dft_eV": 4.99, "difference_as_percent": -3.1}, "search_by_charge": {"+1": "It found no state more than 0.05 eV lower.", "−1": "It found no state more than 0.05 eV lower."}}}, "HSE06": {"method": {"name": "HSE06 supercell at one k-point, with the atoms relaxed from where r²SCAN left them after a search in PBEsol, and corrected for its size, with r²SCAN's changes of energy in a larger supercell of 182 atoms", "program": "Our DFT code, after the semilocal runs in VASP 6.6.1, with our own scripts for the search, the relaxations and the size correction", "known_error": "As it's run here, 19 levels of single donors were 0.10 eV from measured ones on average, or 32% of their mean depth. It gave no value for 1 more, which may be the harder ones. The tests of the method as it's run here weren't blind: the calculation, and our rules for which values count, were refined after results on those cases had been seen, though nothing was fitted to them. With an earlier build of VASP, no larger supercell and the atoms held, a blind test missed our pass mark on 20 donors, whose depths were 0.13 eV from measured ones on average (59% of the mean depth)."}, "values": {"host_band_gap_eV": 7.18, "stable_charges": null, "transition_levels": [{"charges": "+1/-1", "above_valence_band_eV": null, "below_conduction_band_eV": null}]}}, "DD-RSH-CAM": {"method": {"name": "DD-RSH-CAM supercell at one k-point, with the atoms relaxed from where r²SCAN left them after a search in PBEsol, and corrected for its size, with r²SCAN's changes of energy in a larger supercell of 182 atoms", "program": "Our DFT code, after the semilocal runs in VASP 6.6.1, with our own scripts for the search, the relaxations and the size correction", "known_error": "As it's run here, 20 levels of single donors were 0.15 eV from measured ones on average, or 50% of their mean depth, and mostly too deep. The tests of the method as it's run here weren't blind: the calculation, and our rules for which values count, were refined after results on those cases had been seen, though nothing was fitted to them. With an earlier build of VASP, no larger supercell and the atoms held, a blind test missed our pass mark on 17 donors, whose depths were 0.19 eV from measured ones on average (79% of the mean depth)."}, "values": {"host_band_gap_eV": 9.23, "stable_charges": null, "transition_levels": [{"charges": "+1/-1", "above_valence_band_eV": null, "below_conduction_band_eV": null}]}}}, "agreement": "This defect has settled charges or levels only in r²SCAN, so no other functional confirms them.", "formation_energy_from_the_elements_in_mid_gap": {"about": "The guest comes from its element at 0 K, and any atom that it replaces returns to its own, so no compound limits their chemical potentials. The Fermi level is in the middle of HSE06's gap, and each method has its own lowest charge there. The elements have r²SCAN's structures and magnetic orders in each method, but for weak moments and moves worth under 0.05 eV, and any change that r²SCAN found in a larger supercell is added in each. Unless it's noted otherwise, the r²SCAN and rev-vdW-DF2 values are VASP's, shifted by our DFT code's difference from it on single points in r²SCAN. The HSE06 value comes from the same code and supercells as its levels, with no dispersion forces. The rev-vdW-DF2 value comes from single points in VASP on r²SCAN's structures and spins, at each charge within 0.5 eV of the lowest in r²SCAN. HSE06's and rev-vdW-DF2's formation energies haven't been checked against measurements.", "r²SCAN": {"program": "VASP, shifted towards our DFT code", "charge": 1, "energy_eV": 4.99}, "HSE06": {"program": "our DFT code", "charge": 1, "energy_eV": 4.81, "by_charge_with_fermi_level_at_valence_band_top_eV": {"+1": 1.22}}, "rev-vdW-DF2": {"program": "VASP, shifted towards our DFT code", "charge": 1, "energy_eV": 4.9}, "agreement": {"on_the_sign": "they agree", "spread_eV": 0.18, "spread_as_percent_of_the_mean_size": 4}}, "explaining_quantities": {"about": "These are for the first supercell, and the charges that came out stable, except those whose energy is only an estimate. Each functional relaxes from the last one's structure, and stops once it's predicted to gain under 8 meV more (16 in r²SCAN, after its first step), so distances may be a few hundredths of an Å off its own minimum, or still the last one's. One k-point can split bonds that should be equal, by as much as 6% for a soft centre in a narrow gap, and so a splitting of that size doesn't show a real distortion. A guest's move off its site may be false too. Orbitals are Kohn–Sham ones at the supercell's one k-point, which misses the band edges, and count from that functional's own valence-band top with no correction for the cell's charge, so they aren't transition levels. The nearest atoms needn't all be bonded.", "host_band_edges_on_r²SCAN's_structure_with_the_mean_potentials_aligned": {"r²SCAN": {"valence_band_top_eV": 0.0, "conduction_band_bottom_eV": 6.2}, "HSE06": {"valence_band_top_eV": -0.86, "conduction_band_bottom_eV": 6.32}}, "host_static_permittivity_in_r²SCAN_principal_values": [8.0, 8.0, 8.0], "r²SCAN": {"moments_and_shares": "within VASP's atomic spheres", "nearest_atoms_of_the_replaced_atom_Å": {"Al": [1.92, 1.92, 1.92], "Mg": [1.94]}, "by_charge": {"+1": {"no_atom_moved_in_this_functional": true, "nearest_atoms_Å": {"Mg": [1.94], "Al": [2.05, 2.05, 2.06]}, "guest_off_its_site_Å": 0.04, "largest_move_of_a_host_atom_Å": 0.12, "the_cell's_moment_μB": 0, "highest_filled_orbital": {"eV": -0.06, "percent_on_the_guest": 0}, "lowest_empty_orbital": {"eV": 6.81, "percent_on_the_guest": 1}}, "-1": {"no_atom_moved_in_this_functional": true, "nearest_atoms_Å": {"Al": [1.75], "Mg": [1.81, 2.0], "O": [2.04]}, "guest_off_its_site_Å": 1.35, "largest_move_of_a_host_atom_Å": 0.32, "the_cell's_moment_μB": 0, "highest_filled_orbital": {"eV": 4.45, "percent_on_the_guest": 16}, "lowest_empty_orbital": {"eV": 7.05, "percent_on_the_guest": 0}}}}, "HSE06": {"moments_and_shares": "Hirshfeld's and Voronoi's, in our DFT code", "nearest_atoms_of_the_replaced_atom_Å": {"Al": [1.92, 1.92, 1.92], "Mg": [1.94]}, "by_charge": {"+1": {"is_settled": false, "nearest_atoms_Å": {"Mg": [1.93], "Al": [2.07, 2.07, 2.08]}, "guest_off_its_site_Å": 0.07, "largest_move_of_a_host_atom_Å": 0.13, "the_cell's_moment_μB": 0, "highest_filled_orbital": {"eV": -0.06, "percent_on_the_guest": 0}, "lowest_empty_orbital": {"eV": 7.83, "percent_on_the_guest": 4}}, "-1": {"is_settled": false, "nearest_atoms_Å": {"Al": [1.75], "Mg": [1.8, 2.0], "O": [2.04]}, "guest_off_its_site_Å": 1.35, "largest_move_of_a_host_atom_Å": 0.32, "the_cell's_moment_μB": 0, "highest_filled_orbital": {"eV": 4.83, "percent_on_the_guest": 16}, "lowest_empty_orbital": {"eV": 8.04, "percent_on_the_guest": 3}}}}, "DD-RSH-CAM": {"moments_and_shares": "Hirshfeld's and Voronoi's, in our DFT code", "nearest_atoms_of_the_replaced_atom_Å": {"Al": [1.91, 1.91, 1.91], "Mg": [1.95]}, "by_charge": {"+1": {"is_settled": false, "nearest_atoms_Å": {"Mg": [1.95], "Al": [2.1, 2.1, 2.1]}, "guest_off_its_site_Å": 0.11, "largest_move_of_a_host_atom_Å": 0.13, "the_cell's_moment_μB": 0, "highest_filled_orbital": {"eV": -0.03, "percent_on_the_guest": 36}, "lowest_empty_orbital": {"eV": 9.95, "percent_on_the_guest": 4}}, "-1": {"is_settled": false, "nearest_atoms_Å": {"Al": [1.77], "Mg": [1.81, 2.0], "O": [2.04]}, "guest_off_its_site_Å": 1.35, "largest_move_of_a_host_atom_Å": 0.32, "the_cell's_moment_μB": 0, "highest_filled_orbital": {"eV": 5.59, "percent_on_the_guest": 16}, "lowest_empty_orbital": {"eV": 10.16, "percent_on_the_guest": 2}}}}}, "structure": {"host": {"relaxed_in": "r²SCAN", "relaxed_by": "our DFT code", "origin_choice": 2, "cell": {"a": 8.085}, "sites": [["Mg", "8a", 0.125, 0.125, 0.125], ["Al", "16d", 0.5, 0.5, 0.5], ["O", "32e", 0.2636, 0.2636, 0.2636]], "starting_structure": "a measured one from the Crystallography Open Database"}, "defect_in_r²SCAN": {"supercell_vectors_Å": [[-8.085, -4.042, 4.042], [-4.042, 4.042, 8.085], [-4.042, 8.085, -4.042]], "the_16_nearest_atoms_from_the_guest_by_charge_Å": {"+1": [["Mg", -1.12, -1.12, -1.12], ["Al", 2.05, -0.09, -0.09], ["Al", -0.09, -0.09, 2.05], ["Al", -0.09, 2.05, -0.09], ["O", 1.78, 0.01, 1.78], ["O", 1.78, 1.78, 0.0], ["O", 0.0, 1.78, 1.78], ["O", 2.03, -1.97, -0.19], ["O", -0.19, -1.97, 2.03], ["O", -1.97, -0.19, 2.03], ["O", 2.04, -0.19, -1.97], ["O", -1.97, 2.04, -0.19], ["O", -0.19, 2.04, -1.97], ["O", -2.21, 0.03, -2.21], ["O", 0.02, -2.21, -2.21], ["O", -2.21, -2.21, 0.02]], "-1": [["Al", -0.12, 1.42, 1.01], ["Mg", -1.0, -1.48, 0.29], ["Mg", 0.84, 0.41, -1.77], ["O", -0.3, 1.77, -0.96], ["Al", 1.85, -0.67, 1.17], ["O", 2.05, -0.75, -0.78], ["O", 1.75, 1.26, 1.21], ["O", -2.26, -0.47, -0.96], ["O", -2.01, 1.53, 0.99], ["Al", -2.15, 1.48, -0.92], ["O", -0.01, -2.72, -0.95], ["O", -0.23, -0.7, -2.98], ["Al", -0.12, -0.7, 3.09], ["O", -0.04, 1.27, 2.97], ["Al", 1.92, -2.64, -0.88], ["O", 2.08, -2.57, 1.02]]}}}, "notes": {"on all the methods": ["Charges from +1 to −1 were calculated, in a supercell of 84 atoms whose images lie 9.9 Å apart. There, at one mean-value k-point, away from Γ, VASP relaxed 37 defect structures with PBEsol, and then, with r²SCAN, the best at each charge that the defect held. A relaxation stops, often at its first step in the second functional, once it is predicted to gain under 4 meV more in the first or 8 meV in the second (16 after its first step), and that gain is counted. One that runs out of steps may have up to 50 meV left. The size correction (after Kumagai and Oba) uses a static permittivity of 8.0. Of the structures in PBEsol, 20 began from random distortions, at charges of +1, 0 and −1. Where PBEsol left other forms near the best there, the lowest few were relaxed in r²SCAN too. Last, four in PBEsol began from the best structure of a nearby charge. That stage found no clearly lower state that is counted.", "Only the nearest neighbours are listed, so longer bonds may be left out.", "Every value leaves out spin–orbit coupling, which in r²SCAN hardly changes the host's gap.", "The host was relaxed with its symmetry kept. On a coarser k-mesh that both codes took, VASP's gap with the supercell's PAW files differs from our DFT code's in HSE06 by −0.018 eV (−0.3%), and in DD-RSH-CAM by −0.079 eV (−0.9%). The conduction-band bottom is set by our DFT code's gap, so depths below it from VASP's cells would change by as much against VASP's own.", "DD-RSH-CAM's share of exact exchange comes from the electronic permittivity in r²SCAN, and wasn't made self-consistent. Fitted to the screening in the random-phase approximation on r²SCAN's bands, its inverse range is 1.50 Å⁻¹.", "The search can still miss a lower structure. In 91 settled defects of a random sample, twelve further random starting structures at each charge that they held lowered the least energy at some Fermi level by over 0.1 eV in 11, in r²SCAN's first supercell. The median of those falls was 0.4 eV (17% of the gap), and the largest 1.9 eV. Counting unstable charges too, 27 of 424 states fell by over 0.1 eV. This record's values include no such further random structures.", "To scale any error here, 0.1 eV is 1.4% of this crystal's gap in HSE06. The tests and other runs of ours that the methods' notes cite mostly used earlier builds of the programs."], "on r²SCAN": ["Aligned by the mean electrostatic potential, HSE06's valence-band top lies 0.86 eV below r²SCAN's, and its conduction-band bottom 0.11 eV above r²SCAN's, whose gap is 6.20 eV with the supercell's settings. Unless it is said below, a deep level stays put while those edges move, so its depth changes by that edge's shift.", "With r²SCAN, VASP also relaxed the states that are stable or nearly so in a larger supercell, of 182 atoms whose images lie 12.8 Å apart, and corrected them likewise. That changed their energies by −0.03 eV at +1 and −0.01 eV at −1. The results include those changes, while the structures are the first cell's. Any other charge takes the change of the nearest one that was repeated. Counting from the valence-band top, the first cell alone gave (+1/−1) unsettled at 6.64 eV.", "The level (+1/−1) is where those two charges cross, but the charge 0 may be stable between them, since the search for a trapped electron found, as its lowest, one that has at most a quarter of its orbital on any one atom, and whose depth this method can't give. Such a carrier can still be a small polaron that one atom shares with its neighbours. By r²SCAN or r²SCAN+rVV10, with the self-interaction taken out, most that we examined had over two thirds of their orbital on seven atoms. The charge of −1 may not be stable at all, since the state at a charge of 0 may lie lower.", "At a charge of +1, it has 1 Mg at 1.94 Å and 3 Al at 2.05 Å, where O had 3 Al at 1.92 Å and 1 Mg at 1.94 Å. At a charge of −1, it has 1 Al at 1.75 Å, 2 Mg at 1.81 to 2.00 Å and 1 O at 2.04 Å, where O had 3 Al at 1.92 Å and 1 Mg at 1.94 Å (of which 2 Al are now 2.29 to 3.17 Å away), and lies 1.4 Å off the site.", "These further numbers aren't settled. A state at a charge of 0 isn't counted, since a carrier might trap itself more deeply. If it is counted, then by r²SCAN's own states, at +1, 0 and −1, the metastable (+1/0) lies 0.40 eV below the conduction-band bottom. At a charge of 0 the search for a trapped electron found one that is bound by 1.12 eV, but only 23% of it lies on its leading atom. The distortion that traps the electron costs 2.29 eV, so that its light would peak at 3.78 eV.", "H₂ and O₂ are taken as no richer than at 1000 K and 1 bar, and all else is at 0 K. With the Fermi level less than 3.50 eV above the valence-band top its energy is below zero, so it would form until it had pushed the Fermi level back.", "HSE06 often makes so wide a gap too narrow, by a few tenths of an eV or, in the widest, by over 2 eV, so levels may lie further from one edge or both than is given, and one just inside the true gap may be missed. The edges' error also passes into the formation energies of charged states, and of those with a shallow or localised carrier.", "The chemical potentials rest on energies at 0 K in r²SCAN, by our DFT code, of the elements, the host and any competing phases, each relaxed within its symmetry and searched for lower magnetic states in small cells. Those phases were picked from lists of known and predicted crystals by earlier calculations and learned potentials' estimates, so one may have been missed. Unmeasured cells that seem to be only the host with a little of the guest weren't counted.", "Between the charges +1 and −1 this H's Bader charge changes by only 0.06 e, so the carriers that make that difference probably lie mostly on the host's atoms."], "on HSE06": ["Our DFT code then relaxed the perfect cell and three of the defect's structures in HSE06, on the same lattice. The perfect cell's atoms hardly moved. The valence-band top and the gap of 7.18 eV are HSE06's by our DFT code for the crystal's own cell, whose atoms were relaxed likewise, but on a k-mesh and with its symmetry kept. That hardly changed the gap.", "At each structure's end our DFT code searched for a lower electronic state, with the net spin free. The atoms were held in that search, so it can miss a state that is lower only once they have moved. For the states that count it found none more than 0.03 eV lower.", "With r²SCAN, VASP also relaxed the states that are stable or nearly so in a larger supercell, of 182 atoms whose images lie 12.8 Å apart, and corrected them likewise. That changed their energies by −0.03 eV at +1 and −0.01 eV at −1. HSE06 wasn't run in that cell, and its energies at those charges are given the same changes. Any other charge takes the change of the nearest one that was repeated.", "As the Fermi level rises through the gap, the defect's charge seems to go from +1 to −1. (+1/−1) isn't settled: at a charge of 0, the search for a trapped electron found, as its lowest, one that has at most a quarter of its orbital on any one atom, and whose depth this method can't give. Such a carrier can still be a small polaron that one atom shares with its neighbours. By r²SCAN or r²SCAN+rVV10, with the self-interaction taken out, most that we examined had over two thirds of their orbital on seven atoms. Whatever that state's energy, the charges +1 and −1 cross 6.57 eV above the valence-band top and 0.61 eV below the conduction-band bottom, so the donor level is at least that deep. The charge of −1 may not be stable at all, since the state at a charge of 0 may lie lower.", "Counting from the valence-band top, the study from r²SCAN's energies, in the same gap, has (+1/−1) unsettled at 6.65 eV.", "At a charge of +1, it has 1 Mg at 1.93 Å and 3 Al at 2.08 Å, where O had 3 Al at 1.92 Å and 1 Mg at 1.94 Å. At a charge of −1, it has 1 Al at 1.75 Å, 2 Mg at 1.80 to 2.00 Å and 1 O at 2.04 Å, where O had 3 Al at 1.92 Å and 1 Mg at 1.94 Å (of which 2 Al are now 2.31 to 3.16 Å away), and lies 1.3 Å off the site.", "The defect's own relaxation in HSE06 gained 0.00 eV at +1 and 0.01 eV at −1.", "These further numbers aren't settled. A state at a charge of 0 isn't counted, since a carrier is held only weakly or loosely, and a distortion that wasn't calculated might trap it. If it is counted, then by HSE06's own states, at +1, 0 and −1, the metastable (+1/0) lies 0.40 eV below the conduction-band bottom, and the uncounted state at a charge of 0 misses being stable by 0.21 eV.", "HSE06 often makes so wide a gap too narrow, by a few tenths of an eV or, in the widest, by over 2 eV, so levels may lie further from one edge or both than is given, and one just inside the true gap may be missed."], "on DD-RSH-CAM": ["Our DFT code then relaxed the perfect cell and three of the defect's structures in DD-RSH-CAM, on the same lattice. The perfect cell's atoms moved by up to 0.01 Å, which gained 0.05 eV, and the defect's structures were given the same moves beforehand. The valence-band top and the gap of 9.24 eV are DD-RSH-CAM's by our DFT code for the crystal's own cell, whose atoms were relaxed likewise, but on a k-mesh and with its symmetry kept. That narrowed the gap by 0.02 eV. DD-RSH-CAM's share of exact exchange falls from 100% at short range to 34% at long range, which is the inverse of the crystal's electronic permittivity, and is half way between at 0.3 Å.", "At each structure's end our DFT code searched for a lower electronic state, with the net spin free. The atoms were held in that search, so it can miss a state that is lower only once they have moved. For the states that count it found none more than 0.03 eV lower.", "With r²SCAN, VASP also relaxed the states that are stable or nearly so in a larger supercell, of 182 atoms whose images lie 12.8 Å apart, and corrected them likewise. That changed their energies by −0.03 eV at +1 and −0.01 eV at −1. DD-RSH-CAM wasn't run in that cell, and its energies at those charges are given the same changes. Any other charge takes the change of the nearest one that was repeated.", "As the Fermi level rises through the gap, the defect's charge seems to go from +1 to −1. (+1/−1) isn't settled: at a charge of 0, the search for a trapped electron found, as its lowest, one that has at most a quarter of its orbital on any one atom, and whose depth this method can't give. Such a carrier can still be a small polaron that one atom shares with its neighbours. By r²SCAN or r²SCAN+rVV10, with the self-interaction taken out, most that we examined had over two thirds of their orbital on seven atoms. Whatever that state's energy, the charges +1 and −1 cross 8.14 eV above the valence-band top and 1.10 eV below the conduction-band bottom, so the donor level is at least that deep. The charge of −1 may not be stable at all, since the state at a charge of 0 may lie lower.", "Counting from the valence-band top, the study from r²SCAN's energies, in HSE06's gap of 7.2 eV, has (+1/−1) unsettled at 6.65 eV.", "At a charge of +1, it has 1 Mg at 1.95 Å and 3 Al at 2.10 Å, where O had 3 Al at 1.91 Å and 1 Mg at 1.95 Å. At a charge of −1, it has 1 Al at 1.77 Å, 2 Mg at 1.81 to 2.00 Å and 1 O at 2.04 Å, where O had 3 Al at 1.91 Å and 1 Mg at 1.95 Å (of which 2 Al are now 2.35 to 3.18 Å away), and lies 1.4 Å off the site.", "The defect's own relaxation in DD-RSH-CAM gained 0.03 eV at +1 and 0.03 eV at −1.", "These further numbers aren't settled. A state at a charge of 0 isn't counted, since a carrier is held only weakly or loosely, and a distortion that wasn't calculated might trap it. If it is counted, then by DD-RSH-CAM's own states, at +1, 0 and −1, the metastable (+1/0) lies 0.91 eV below the conduction-band bottom, and the uncounted state at a charge of 0 misses being stable by 0.19 eV.", "In our tests on oxides of Zn, Cd or main-group metals, DD-RSH-CAM's gap was usually wider than the measured one, in nine of them by 0.7 eV on average. So this gap may be too wide, and levels may lie nearer one edge or both than is given."]}, "run_times": ["HSE06 single point, with a search for lower states, in our DFT code (84 atoms): 163 s on 8 vCPUs (AMD EPYC).", "HSE06 relaxation, with a search for lower states, in our DFT code, 4 runs (84 atoms): 75 to 1,323 s each on 8 vCPUs (AMD EPYC, Intel Xeon).", "HSE06 band edges of the host in our DFT code (14 atoms): 12 s on 16 vCPUs (AMD EPYC).", "HSE06 relaxation of the host's own cell in our DFT code (14 atoms): 20 s on 8 vCPUs (AMD EPYC).", "HSE06 band edges of the host in our DFT code (14 atoms): 80 s on 8 vCPUs (Intel Xeon).", "DD-RSH-CAM single point, with a search for lower states, in our DFT code (84 atoms): 335 s on 8 vCPUs (AMD EPYC).", "DD-RSH-CAM relaxation, with a search for lower states, in our DFT code, 4 runs (84 atoms): 305 to 1,476 s each on 8 vCPUs (AMD EPYC, Intel Xeon).", "DD-RSH-CAM band edges of the host in our DFT code (14 atoms): 18 s on 16 vCPUs (AMD EPYC).", "DD-RSH-CAM relaxation of the host's own cell in our DFT code (14 atoms): 108 s on 8 vCPUs (Intel Xeon).", "DD-RSH-CAM band edges of the host in our DFT code (14 atoms): 52 s on 8 vCPUs (AMD EPYC).", "HSE06 single point of a reference in our DFT code, 2 runs (2 atoms): 5 to 10 s each on 8 vCPUs (AMD EPYC).", "r²SCAN single point, with a search for lower states, in our DFT code, 3 runs (84 atoms): 34 to 60 s each on 8 vCPUs (AMD EPYC).", "r²SCAN single point of a reference in our DFT code, 2 runs (2 atoms): 4 to 9 s each on 8 vCPUs (AMD EPYC)."]}